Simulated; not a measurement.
{"formula": "HfO2", "space_group": "Pca2_1", "property": "a dopant's or impurity's charge states, levels and formation energy", "of": {"defect": "Ca on Hf's site"}, "series": ["Guests on Hf's site in HfO2 (Pca2_1)", "Ca on Hf's site in different crystals"], "results": {"r²SCAN": {"method": {"name": "r²SCAN supercell at one k-point, searched from several starting structures in PBEsol, corrected for its size, and set against HSE06's band edges, with the energies of the states that are stable or nearly so from a larger supercell of 192 atoms", "program": "VASP 6.6.1 for the supercells and the alignment of the band edges, and our DFT code for the host's permittivities, gap in HSE06 and competing phases, with our own scripts for the search, the relaxations and the size correction", "known_error": "As it's run here, against 16 measured levels of s and p elements on a site (12 in Si or Ge), this method was 0.09 eV off on average, or 7% of the gap (34% at worst), where guessing mid-gap is 31% off. That passed our mark. It gave no value for 2 more. The tests of the method as it's run here weren't blind: the calculation, and our rules for which values count, were refined after results on those cases had been seen, though nothing was fitted to them. Localised holes have come out as much as 0.8 eV too deep, which for Zn in Ga₂O₃ was 108% of the measured depth. Formation energies were checked only for 8 interstitial 3d metals in Si, and were 0.43 eV (16%) from measured ones on average, and mostly too low.", "formation_energies": "They are VASP's, all lowered by 0.12 eV, which is our DFT code's difference from it on single points at a charge of −2, each with its own elements. That is because VASP's PAW files here are lighter."}, "values": {"host_band_gap_in_HSE06_eV": 6.08, "stable_charges": [0, -1, -2], "further_charges_may_be_stable": true, "transition_levels": [{"charges": "0/-1", "above_valence_band_eV": null, "below_conduction_band_eV": null}, {"charges": "-1/-2", "rests_on": "the carrier's orbital in the distorted cell without it, which avoids self-interaction", "above_valence_band_eV": 1.1, "below_conduction_band_eV": 4.98, "kind": "hole localised at the defect"}], "formation_energy_with_fermi_level_at_valence_band_top_eV": {"0": 3.79, "-1": 4.51, "-2": 5.62}, "formation_energy_with_fermi_level_in_mid_gap_eV": -0.47, "growth_for_these_energies": {"favours_the_defect": "most", "chemical_potentials_from_elements_at_0_K_eV": {"Ca": -5.8, "Hf": -9.15}, "in_equilibrium_with": ["O₂ gas at 1000 K and 1 bar", "solid CaHfO₃ from the Materials Project"]}, "unpaired_electrons": {"0": 0, "-1": 1, "-2": 0}, "capture_of_a_carrier": {"charge_before": -1, "captures": "electron", "zero_phonon_line_eV": 4.98, "relaxation_energy_eV": 1.14, "mean_phonon_energy_meV": 52, "huang_rhys_factor": 21.9, "classical_barrier_to_nonradiative_capture_eV": 3.21, "emission_peak_if_radiative_eV": 3.83, "emission_width_at_300_K_eV": 0.66}}, "bader_charges": {"method": "Bader's partition of r²SCAN's density in our DFT code, on VASP's structures and spins, in units of e. They are usually much smaller than formal charges.", "by_the_cell's_charge": {"0": {"guest": 1.56, "atom_that_it_replaces": 2.74, "nearest_neighbours": [{"element": "O", "count": 7, "mean_charge": -1.19, "in_the_perfect_crystal": -1.37}]}, "−2": {"guest": 1.58, "atom_that_it_replaces": 2.74, "nearest_neighbours": [{"element": "O", "count": 7, "mean_charge": -1.36, "in_the_perfect_crystal": -1.37}]}}}, "second_code": {"method": "Our DFT code repeated the stable states in r²SCAN as single points on VASP's structures and spins, with its own PAW files and its own energies of the elements. It then searched each for a lower electronic state, with the spin free and the atoms held. The structures, the band edges, any change in a larger supercell and any hydrogen-like estimate are taken from the first calculation, so those aren't checked. For a localised carrier only the closed shell at its structure was repeated, since its energy is taken from that.", "levels_above_valence_band": {"(−1/−2)": {"VASP_eV": 1.1, "dft_eV": 1.12, "difference_as_percent_of_the_gap": 0.3}}, "formation_energy_from_the_elements_in_mid_gap": {"VASP_eV": 3.0, "dft_eV": 2.88, "difference_as_percent": -3.9}, "search_by_charge": {"0": "It found no state more than 0.05 eV lower.", "−2": "It found no state more than 0.05 eV lower."}}}, "HSE06": {"method": {"name": "HSE06 supercell at one k-point, with the atoms relaxed from where r²SCAN left them after a search in PBEsol, and corrected for its size, with r²SCAN's changes of energy in a larger supercell of 192 atoms", "program": "Our DFT code, after the semilocal runs in VASP 6.6.1, with our own scripts for the search, the relaxations and the size correction", "known_error": "As it's run here, against 18 measured levels of s and p elements on a site (13 in Si or Ge), this method was 0.08 eV off on average, or 9% of the gap (36% at worst), and mostly too high, where guessing mid-gap is 32% off. That passed our mark. The tests of the method as it's run here weren't blind: the calculation, and our rules for which values count, were refined after results on those cases had been seen, though nothing was fitted to them. It usually binds a localised hole less deeply than the study in r²SCAN does."}, "values": {"host_band_gap_eV": 6.09, "stable_charges": [0, -2], "further_charges_may_be_stable": true, "transition_levels": [{"charges": "0/-2", "above_valence_band_eV": 1.11, "below_conduction_band_eV": 4.98}]}}, "DD-RSH-CAM": {"method": {"name": "DD-RSH-CAM supercell at one k-point, with the atoms relaxed from where r²SCAN left them after a search in PBEsol, and corrected for its size, with r²SCAN's changes of energy in a larger supercell of 192 atoms", "program": "Our DFT code, after the semilocal runs in VASP 6.6.1, with our own scripts for the search, the relaxations and the size correction", "known_error": "As it's run here, against 16 measured levels of s and p elements on a site (13 in Si or Ge), this method was 0.10 eV off on average, or 10% of the gap (42% at worst), and mostly too high, where guessing mid-gap is 31% off. That passed our mark. It gave no value for 2 more. The tests of the method as it's run here weren't blind: the calculation, and our rules for which values count, were refined after results on those cases had been seen, though nothing was fitted to them. Localised holes have come out over 1 eV too deep, which for Li in MgO is over 150% of the measured depth."}, "values": {"host_band_gap_eV": 7.12, "stable_charges": [0, -2], "further_charges_may_be_stable": true, "transition_levels": [{"charges": "0/-2", "above_valence_band_eV": 1.82, "below_conduction_band_eV": 5.31}]}}}, "formation_energy_from_the_elements_in_mid_gap": {"about": "The guest comes from its element at 0 K, and any atom that it replaces returns to its own, so no compound limits their chemical potentials. The Fermi level is in the middle of HSE06's gap, and each method has its own lowest charge there. The elements have r²SCAN's structures and magnetic orders in each method, but for weak moments and moves worth under 0.05 eV, and any change that r²SCAN found in a larger supercell is added in each. Unless it's noted otherwise, the r²SCAN and rev-vdW-DF2 values are VASP's, shifted by our DFT code's difference from it on single points in r²SCAN. The HSE06 value comes from the same code and supercells as its levels, with no dispersion forces. The rev-vdW-DF2 value comes from single points in VASP on r²SCAN's structures and spins, at each charge within 0.5 eV of the lowest in r²SCAN. HSE06's and rev-vdW-DF2's formation energies haven't been checked against measurements. HSE06's value rests on elemental Hf, and a hybrid is poorly suited to a metal with partly filled d bands.", "r²SCAN": {"program": "VASP, shifted towards our DFT code", "charge": -2, "energy_eV": 2.88}, "HSE06": {"program": "our DFT code", "charge": -2, "energy_eV": 3.15, "by_charge_with_fermi_level_at_valence_band_top_eV": {"0": 7.02, "−2": 9.24}}, "rev-vdW-DF2": {"program": "VASP, shifted towards our DFT code", "charge": -2, "energy_eV": 2.55}, "agreement": {"on_the_sign": "they agree", "spread_eV": 0.6, "spread_as_percent_of_the_mean_size": 21}}, "explaining_quantities": {"about": "These are for the first supercell, and the charges that came out stable, except those whose energy is only an estimate. Each functional relaxes from the last one's structure, and stops once it's predicted to gain under 8 meV more (16 in r²SCAN, after its first step), so distances may be a few hundredths of an Å off its own minimum, or still the last one's. One k-point can split bonds that should be equal, by as much as 6% for a soft centre in a narrow gap, and so a splitting of that size doesn't show a real distortion. A guest's move off its site may be false too. Orbitals are Kohn–Sham ones at the supercell's one k-point, which misses the band edges, and count from that functional's own valence-band top with no correction for the cell's charge, so they aren't transition levels. The nearest atoms needn't all be bonded.", "host_band_edges_on_r²SCAN's_structure_with_the_mean_potentials_aligned": {"r²SCAN": {"valence_band_top_eV": 0.0, "conduction_band_bottom_eV": 4.9}, "HSE06": {"valence_band_top_eV": -0.73, "conduction_band_bottom_eV": 5.36}}, "host_static_permittivity_in_r²SCAN_principal_values": [19.2, 22.0, 23.7], "r²SCAN": {"moments_and_shares": "within VASP's atomic spheres", "nearest_atoms_of_the_replaced_atom_Å": {"O": [2.03, 2.11, 2.13, 2.13, 2.14, 2.23, 2.26]}, "by_charge": {"0": {"nearest_atoms_Å": {"O": [2.13, 2.14, 2.25, 2.33, 2.36, 2.36, 2.36]}, "guest_off_its_site_Å": 0.24, "largest_move_of_a_host_atom_Å": 0.93, "the_cell's_moment_μB": 0, "highest_filled_orbital": {"eV": -0.02, "percent_on_the_guest": 0}, "lowest_empty_orbital": {"eV": 3.74, "percent_on_the_guest": 0}}, "-1": {"nearest_atoms_Å": {"O": [2.23, 2.23, 2.31, 2.31, 2.33, 2.33, 2.4]}, "guest_off_its_site_Å": 0.06, "largest_move_of_a_host_atom_Å": 0.24, "percent_of_the_trapped_carrier_on_the_guest": 1}, "-2": {"nearest_atoms_Å": {"O": [2.2, 2.25, 2.31, 2.33, 2.36, 2.37, 2.41]}, "guest_off_its_site_Å": 0.06, "largest_move_of_a_host_atom_Å": 0.24, "the_cell's_moment_μB": 0, "highest_filled_orbital": {"eV": 0.0, "percent_on_the_guest": 0}, "lowest_empty_orbital": {"eV": 5.02, "percent_on_the_guest": 0}}}}, "HSE06": {"moments_and_shares": "Hirshfeld's and Voronoi's, in our DFT code", "nearest_atoms_of_the_replaced_atom_Å": {"O": [2.03, 2.11, 2.13, 2.13, 2.14, 2.23, 2.25]}, "by_charge": {"0": {"nearest_atoms_Å": {"O": [2.13, 2.24, 2.32, 2.34, 2.34, 2.34]}, "guest_off_its_site_Å": 0.24, "largest_move_of_a_host_atom_Å": 0.95, "the_cell's_moment_μB": 0, "highest_filled_orbital": {"eV": -0.02, "percent_on_the_guest": 0}, "lowest_empty_orbital": {"eV": 5.56, "percent_on_the_guest": 1}}, "-2": {"nearest_atoms_Å": {"O": [2.18, 2.23, 2.3, 2.32, 2.35, 2.36, 2.4]}, "guest_off_its_site_Å": 0.06, "the_cell's_moment_μB": 0, "highest_filled_orbital": {"eV": 0.01, "percent_on_the_guest": 0}, "lowest_empty_orbital": {"eV": 6.21, "percent_on_the_guest": 0}}}}, "DD-RSH-CAM": {"moments_and_shares": "Hirshfeld's and Voronoi's, in our DFT code", "nearest_atoms_of_the_replaced_atom_Å": {"O": [2.03, 2.11, 2.13, 2.14, 2.23, 2.27]}, "by_charge": {"0": {"nearest_atoms_Å": {"O": [2.13, 2.24, 2.32, 2.33, 2.36, 2.36]}, "guest_off_its_site_Å": 0.24, "largest_move_of_a_host_atom_Å": 0.99, "the_cell's_moment_μB": 0, "highest_filled_orbital": {"eV": -0.03, "percent_on_the_guest": 0}, "lowest_empty_orbital": {"eV": 6.8, "percent_on_the_guest": 1}}, "-2": {"nearest_atoms_Å": {"O": [2.18, 2.24, 2.3, 2.31, 2.35, 2.36, 2.41]}, "guest_off_its_site_Å": 0.06, "the_cell's_moment_μB": 0, "highest_filled_orbital": {"eV": 0.01, "percent_on_the_guest": 0}, "lowest_empty_orbital": {"eV": 7.24, "percent_on_the_guest": 0}}}}}, "structure": {"host": {"relaxed_in": "r²SCAN", "relaxed_by": "our DFT code", "cell": {"a": 5.246, "b": 5.03, "c": 5.059}, "sites": [["Hf", "4a", 0.0325, 0.2329, 0], ["O", "4a", 0.1329, 0.4299, 0.3604], ["O", "4a", 0.2322, 0.9611, 0.75]], "starting_structure": "a calculated one from the Materials Project"}, "defect_in_r²SCAN": {"supercell_vectors_Å": [[10.492, 0.0, 0.0], [5.246, -10.06, 0.0], [5.246, 0.0, -10.118]], "the_16_nearest_atoms_from_the_guest_by_charge_Å": {"0": [["O", 0.13, 1.87, -1.03], ["O", -1.45, -0.96, 1.25], ["O", 1.38, -1.29, 1.22], ["O", 1.25, -1.28, -1.5], ["O", 0.67, 1.17, 1.94], ["O", -1.6, -0.91, -1.47], ["O", 1.57, 1.44, -1.02], ["O", -1.92, 1.79, 1.54], ["Hf", -0.26, -2.19, 2.42], ["O", -0.76, -3.14, -0.84], ["Hf", -2.57, -2.17, -0.12], ["Hf", 2.35, 0.16, 2.41], ["Hf", -0.25, -2.15, -2.65], ["Hf", 2.69, -2.15, -0.15], ["Hf", 2.35, 0.1, -2.75], ["O", -3.32, 1.2, -0.87]], "-1": [["O", -0.94, 1.84, -0.86], ["O", -1.5, -1.04, 1.29], ["O", 1.83, 1.1, -0.86], ["O", 1.29, -1.41, 1.3], ["O", 1.17, -1.46, -1.4], ["O", 0.59, 1.06, 1.99], ["O", -1.66, -1.04, -1.39], ["O", -2.07, 1.72, 1.74], ["Hf", 2.26, 0.02, 2.5], ["Hf", -0.35, -2.3, 2.48], ["Hf", 2.27, 0.04, -2.56], ["Hf", -0.33, -2.28, -2.56], ["Hf", 2.61, -2.29, -0.06], ["Hf", -2.62, -2.31, -0.04], ["O", -0.87, -3.32, -0.77], ["O", 0.54, 1.06, -3.33]], "-2": [["O", -0.91, 1.82, -0.84], ["O", -1.46, -1.1, 1.31], ["O", 1.87, 1.06, -0.86], ["O", 0.63, 1.0, 2.01], ["O", 1.19, -1.5, -1.38], ["O", 1.31, -1.47, 1.31], ["O", -1.64, -1.13, -1.37], ["O", -2.03, 1.64, 1.76], ["Hf", 2.3, -0.04, 2.51], ["Hf", 2.3, -0.03, -2.54], ["Hf", -0.3, -2.36, 2.49], ["Hf", -0.29, -2.35, -2.53], ["Hf", -2.59, -2.37, -0.02], ["O", 0.57, 0.99, -3.32], ["Hf", 2.63, -2.34, -0.04], ["O", -0.83, -3.39, -0.74]]}}}, "notes": {"on all the methods": ["Charges from 0 to −2 were calculated, in a supercell of 96 atoms whose images lie 10.5 Å apart. There, at one mean-value k-point, away from Γ, VASP relaxed 43 defect structures with PBEsol, and then, with r²SCAN, the best at each charge that the defect held. A relaxation stops, often at its first step in the second functional, once it is predicted to gain under 4 meV more in the first or 8 meV in the second (16 after its first step), and that gain is counted. One that runs out of steps may have up to 50 meV left. The size correction (after Kumagai and Oba) uses a static permittivity of 19 to 24 by axis. Of the structures in PBEsol, 16 began from random distortions, at charges of 0 and −2, and twelve of these came to no usable end. Where PBEsol left other forms near the best there, the lowest few were relaxed in r²SCAN too. That stage found no clearly lower state that is counted.", "No run was made at a positive charge, since the search stops where PBEsol shows no level of the defect's own for more holes, so such a state isn't ruled out.", "This Ca has no valence electron left to give once the defect's charge is −2, so at 0 the further holes are on the host's atoms.", "Only the nearest neighbours are listed, so longer bonds may be left out.", "Every value leaves out spin–orbit coupling, which in r²SCAN narrows the host's gap by 0.05 eV (1%).", "The host was relaxed with its symmetry kept. On a coarser k-mesh that both codes took, VASP's gap with the supercell's PAW files differs from our DFT code's in HSE06 by −0.092 eV (−1.5%), and in DD-RSH-CAM by −0.169 eV (−2.4%). The conduction-band bottom is set by our DFT code's gap, so depths below it from VASP's cells would change by as much against VASP's own.", "DD-RSH-CAM's share of exact exchange comes from the electronic permittivity in r²SCAN, and wasn't made self-consistent. Fitted to the screening in the random-phase approximation on r²SCAN's bands, its inverse range is 1.53 Å⁻¹.", "The search can still miss a lower structure. In 91 settled defects of a random sample, twelve further random starting structures at each charge that they held lowered the least energy at some Fermi level by over 0.1 eV in 11, in r²SCAN's first supercell. The median of those falls was 0.4 eV (17% of the gap), and the largest 1.9 eV. Counting unstable charges too, 27 of 424 states fell by over 0.1 eV. This record's values include no such further random structures.", "To scale any error here, 0.1 eV is 1.6% of this crystal's gap in HSE06. The tests and other runs of ours that the methods' notes cite mostly used earlier builds of the programs."], "on r²SCAN": ["Aligned by the mean electrostatic potential, HSE06's valence-band top lies 0.73 eV below r²SCAN's, and its conduction-band bottom 0.46 eV above r²SCAN's, whose gap is 4.90 eV with the supercell's settings. Unless it is said below, a deep level stays put while those edges move, so its depth changes by that edge's shift.", "With r²SCAN, VASP also relaxed the states that are stable or nearly so in a larger supercell, of 192 atoms whose images lie 14.3 Å apart, and corrected them likewise. That changed their energies by −0.04 eV at 0, 0.00 eV at −1 with the hole trapped and −0.02 eV at −2. The results include those changes, while the structures and the relaxation that follows a capture are the first cell's. Any other charge takes the change of the nearest one that was repeated without a trapped carrier. Counting from the valence-band top, the first cell alone gave (0/−1) unsettled at 0.68 eV; (−1/−2) at 1.13 eV.", "The level (0/−1) isn't settled, since if the localised hole comes out too deep, it comes out too near the valence band. The crossing (0/−2) doesn't depend on that, and lies 0.91 eV above the valence-band top. At the level (−1/−2) the hole is localised on a single O (one with 1 Ca and 2 Hf neighbours). Its energy is taken from the orbital that it empties, in the distorted cell with that orbital filled, since r²SCAN would spread it out, and moves with the valence-band top from r²SCAN to HSE06.", "At a charge of −2, it has 7 O at 2.20 to 2.41 Å, where Hf had 7 O at 2.03 to 2.24 Å. At a charge of 0, it has 7 O at 2.13 to 2.36 Å, where Hf had 7 O at 2.03 to 2.24 Å, and one O atom has moved 0.9 Å off its site, and two O have formed a bond of 1.51 Å. At a charge of −1 the defect has the localised hole. 69% of its orbital is on one O, with 9% on another O nearby. The first O's 2 bonds to Hf, of 2.01 Å, lengthen by 0.14 Å, and its bond to Ca, of 2.20 Å, lengthens by 0.04 Å.", "At a charge of −1 the defect can capture an electron from the conduction-band bottom, which frees 4.98 eV. The atoms then move, by 2.6 amu^½ Å in mass-weighted distance, and give 1.14 eV to phonons, so the emission peaks at 3.83 eV. Of that relaxation, 0.33 eV is the correction for the cell's size, mostly for the ions' polarisation beyond it. The motion and its forces are only those within the cell. By the forces that set off that motion, the phonons' mean energy is 52 meV, and so the Huang–Rhys factor is 22. That makes the band 0.58 eV wide at half its height in the cold, and 0.66 eV at 300 K. The two states' parabolas cross 3.2 eV up, which is the classical barrier to capture without light. Any error in HSE06's gap passes into these energies. Stiff modes rule the phonons' mean energy, so the Huang–Rhys factor is a lower bound. The electron is taken from its band's edge, though by this method it first traps itself in this crystal, by 0.36 eV, which would lower the zero-phonon line by as much. In our tests of an earlier version of this method in GaN, emission peaks were 0.15 to 0.9 eV too low, or 4 to 26% of its gap.", "By this method a hole also traps itself in the perfect crystal, by 0.57 eV, so no more than the rest of its depth binds it to the defect.", "These numbers aren't settled, and are only for information. Counted from the valence-band top, the runs put the level (0/−1) at 0.72 eV.", "O₂ is taken as no richer than at 1000 K and 1 bar, and all else is at 0 K. With the Fermi level less than 3.28 eV below the conduction-band bottom its energy is below zero, so it would form until it had pushed the Fermi level back.", "The charge −1 is stable by only 0.19 eV, which is within this method's error, so it may not be stable at all. HSE06 often makes so wide a gap too narrow, by a few tenths of an eV or, in the widest, by over 2 eV, so levels may lie further from one edge or both than is given, and one just inside the true gap may be missed. The edges' error also passes into the formation energies of charged states, and of those with a shallow or localised carrier.", "The chemical potentials rest on energies at 0 K in r²SCAN, by our DFT code, of the elements, the host and any competing phases, each relaxed within its symmetry and searched for lower magnetic states in small cells. Those phases were picked from lists of known and predicted crystals by earlier calculations and learned potentials' estimates, so one may have been missed. Unmeasured cells that seem to be only the host with a little of the guest weren't counted.", "The potentials depend on a compound of which our lists have no measured structure. If it isn't really so stable, the defect would usually cost less.", "By these energies, which may misrank them, this crystal lies at least 21 meV per atom above another form of its formula. Competing phases that are at least four fifths that formula were raised by as much for that part of their atoms, or that difference would count many times over.", "Between the charges 0 and −2 this Ca's Bader charge changes by only 0.02 e, so the carriers that make that difference probably lie mostly on the host's atoms."], "on HSE06": ["Our DFT code then relaxed the perfect cell and four of the defect's structures in HSE06, on the same lattice. The perfect cell's atoms moved by up to 0.01 Å, which gained 0.01 eV, and the defect's structures were given the same moves beforehand. The valence-band top and the gap of 6.09 eV are HSE06's by our DFT code for the crystal's own cell, whose atoms were relaxed likewise, but on a k-mesh and with its symmetry kept. That widened the gap by 0.01 eV.", "At each structure's end our DFT code searched for a lower electronic state, with the net spin free. The atoms were held in that search, so it can miss a state that is lower only once they have moved. For the states that count it found none more than 0.03 eV lower.", "With r²SCAN, VASP also relaxed the states that are stable or nearly so in a larger supercell, of 192 atoms whose images lie 14.3 Å apart, and corrected them likewise. That changed their energies by −0.04 eV at 0, 0.00 eV at −1 and −0.02 eV at −2. HSE06 wasn't run in that cell, and its energies at those charges are given the same changes. Any other charge takes the change of the nearest one that was repeated without a trapped carrier. Where its own hole is spread and not trapped, that state takes the change of the one without it.", "As the Fermi level rises through the gap, the defect's charge goes from 0 to −2. (0/−2) lies 1.11 eV above the valence-band top and 4.98 eV below the conduction-band bottom. It takes more than one electron at once (negative U), and there the charge −1 lies 0.23 eV higher. No positive state was found to be stable in the gap.", "Counting from the valence-band top, the study from r²SCAN's energies, in HSE06's gap of 6.08 eV on r²SCAN's structure, has (0/−1) unsettled at 0.72 eV; (−1/−2) at 1.10 eV. That study's energy at a charge of −1 isn't plain r²SCAN's, whose self-interaction tends to spread a carrier. The trapped hole's energy is taken from its orbital, as calculated in the same structure without that carrier.", "At a charge of −2, it has 7 O at 2.18 to 2.40 Å, where Hf had 7 O at 2.03 to 2.24 Å.", "The defect's own relaxation in HSE06 gained 0.05 eV at 0, 0.02 eV at −1 and 0.02 eV at −2. With self-interaction taken out, the study in r²SCAN traps a hole 1.10 eV from the valence-band top, at a charge of −1. Methods can differ by half an eV or more on such a carrier, even on one structure.", "The following capture's numbers are only for information, and aren't settled, since one of its two states isn't counted as stable. At a charge of 0 the defect can capture an electron from the conduction-band bottom, which frees 4.76 eV. Of that relaxation, 0.29 eV is the correction for the cell's size, mostly for the ions' polarisation beyond it. The motion and its forces are only those within the cell. By the forces that set off that motion, the phonons' mean energy is 58 meV, and so the Huang–Rhys factor is 78. That makes the band 1.21 eV wide at half its height in the cold, and 1.34 eV at 300 K. The two states' parabolas cross 0.00 eV up, which is the classical barrier to capture without light. Any error in HSE06's gap passes into these energies. This capture is at the level (0/−1), 1.34 eV above the valence-band top and 4.76 eV below the conduction-band bottom. That isn't among the levels above, since the state at a charge of −1 misses being stable by 0.23 eV where it comes nearest. In that state, with one unpaired electron and 76% of the atoms' spin on one O, it has 7 O at 2.21 to 2.39 Å, where Hf had 7 O at 2.03 to 2.24 Å.", "HSE06 often makes so wide a gap too narrow, by a few tenths of an eV or, in the widest, by over 2 eV, so levels may lie further from one edge or both than is given, and one just inside the true gap may be missed."], "on DD-RSH-CAM": ["Our DFT code then relaxed the perfect cell and four of the defect's structures in DD-RSH-CAM, on the same lattice. The perfect cell's atoms moved by up to 0.01 Å, which gained 0.03 eV, and the defect's structures were given the same moves beforehand. The valence-band top and the gap of 7.12 eV are DD-RSH-CAM's by our DFT code for the crystal's own cell, whose atoms were relaxed likewise, but on a k-mesh and with its symmetry kept. That widened the gap by 0.03 eV. DD-RSH-CAM's share of exact exchange falls from 100% at short range to 21% at long range, which is the inverse of the crystal's electronic permittivity, and is half way between at 0.3 Å. Where a band edge is made of d levels whose shell isn't full, DD-RSH-CAM's gap can be far too wide: by 1 to 3 eV in the monoxides from MnO to NiO (Liu et al., 2020, J. Phys.: Condens. Matter 32, 015502). In our tests it is 0.7 eV too wide in TiO₂, whose shell is empty, and in LiCoO₂, whose cobalt has no moment, it is 6.5 eV where HSE06 gives 4.2.", "At each structure's end our DFT code searched for a lower electronic state, with the net spin free. The atoms were held in that search, so it can miss a state that is lower only once they have moved. For the states that count it found none more than 0.03 eV lower.", "With r²SCAN, VASP also relaxed the states that are stable or nearly so in a larger supercell, of 192 atoms whose images lie 14.3 Å apart, and corrected them likewise. That changed their energies by −0.04 eV at 0, 0.00 eV at −1 and −0.02 eV at −2. DD-RSH-CAM wasn't run in that cell, and its energies at those charges are given the same changes. Any other charge takes the change of the nearest one that was repeated without a trapped carrier. Where its own hole is spread and not trapped, that state takes the change of the one without it.", "As the Fermi level rises through the gap, the defect's charge goes from 0 to −2. (0/−2) lies 1.82 eV above the valence-band top and 5.31 eV below the conduction-band bottom. It takes more than one electron at once, but there the charge −1 lies 0.08 eV higher, so near that a negative U isn't shown. No positive state was found to be stable in the gap.", "Counting from the valence-band top, the study from r²SCAN's energies, in HSE06's gap of 6.1 eV, has (0/−1) unsettled at 0.72 eV; (−1/−2) at 1.10 eV. That puts (−1/−2) 4.98 eV below HSE06's conduction-band bottom. That study's energy at a charge of −1 isn't plain r²SCAN's, whose self-interaction tends to spread a carrier. The trapped hole's energy is taken from its orbital, as calculated in the same structure without that carrier.", "At a charge of −2, it has 7 O at 2.18 to 2.41 Å, where Hf had 7 O at 2.03 to 2.25 Å.", "The defect's own relaxation in DD-RSH-CAM gained 0.06 eV at 0, 0.03 eV at −1 and 0.01 eV at −2. With self-interaction taken out, the study in r²SCAN traps a hole 1.10 eV from the valence-band top, at a charge of −1. Methods can differ by half an eV or more on such a carrier, even on one structure.", "The following capture's numbers are only for information, and aren't settled, since one of its two states isn't counted as stable. At a charge of 0 the defect can capture an electron from the conduction-band bottom, which frees 5.23 eV. The atoms then move, by 6.0 amu^½ Å in mass-weighted distance, and give 4.88 eV to phonons, so the emission peaks at 0.35 eV. Of that relaxation, 0.29 eV is the correction for the cell's size, mostly for the ions' polarisation beyond it. The motion and its forces are only those within the cell. By the forces that set off that motion, the phonons' mean energy is 49 meV, and so the Huang–Rhys factor is 99. That makes the band 1.16 eV wide at half its height in the cold, and 1.34 eV at 300 K. The two states' parabolas cross 0.01 eV up, which is the classical barrier to capture without light. Any error in DD-RSH-CAM's gap passes into these energies. This capture is at the level (0/−1), 1.89 eV above the valence-band top and 5.23 eV below the conduction-band bottom. That isn't among the levels above, since the state at a charge of −1 misses being stable by 0.08 eV where it comes nearest. In that state, with one unpaired electron and 82% of the atoms' spin on one O, it has 7 O at 2.21 to 2.40 Å, where Hf had 7 O at 2.03 to 2.25 Å."]}, "run_times": ["HSE06 single point, with a search for lower states, in our DFT code (96 atoms): 877 s on 8 vCPUs (AMD EPYC).", "HSE06 relaxation, with a search for lower states, in our DFT code (96 atoms): 593 s on 8 vCPUs (AMD EPYC).", "HSE06 band edges of the host in our DFT code (12 atoms): 23 s on 16 vCPUs (AMD EPYC).", "HSE06 relaxation of the host's own cell in our DFT code (12 atoms): 108 s on 8 vCPUs (Intel Xeon).", "HSE06 band edges of the host in our DFT code (12 atoms): 85 s on 8 vCPUs (Intel Xeon).", "HSE06 relaxation, with a search for lower states, in our DFT code, 4 runs (96 atoms): 24 to 59 s each on one H200.", "DD-RSH-CAM single point, with a search for lower states, in our DFT code (96 atoms): 1,168 s on 8 vCPUs (AMD EPYC).", "DD-RSH-CAM relaxation, with a search for lower states, in our DFT code (96 atoms): 1,048 s on 8 vCPUs (AMD EPYC).", "DD-RSH-CAM band edges of the host in our DFT code (12 atoms): 36 s on 16 vCPUs (AMD EPYC).", "DD-RSH-CAM relaxation of the host's own cell in our DFT code (12 atoms): 129 s on 8 vCPUs (AMD EPYC).", "DD-RSH-CAM band edges of the host in our DFT code (12 atoms): 186 s on 8 vCPUs (Intel Xeon).", "DD-RSH-CAM relaxation, with a search for lower states, in our DFT code, 4 runs (96 atoms): 40 to 79 s each on one H200.", "HSE06 single point, with a search for lower states, in our DFT code (96 atoms): 21 s on one H200.", "DD-RSH-CAM single point, with a search for lower states, in our DFT code (96 atoms): 38 s on one H200.", "HSE06 single point of a reference in our DFT code, 2 runs (1 to 2 atoms): 13 to 61 s each on 8 vCPUs (AMD EPYC).", "r²SCAN single point, with a search for lower states, in our DFT code, 4 runs (96 atoms): 113 to 124 s each on 8 vCPUs (Intel Xeon).", "r²SCAN single point of a reference in our DFT code, 2 runs (1 to 2 atoms): 3 to 7 s each on 8 vCPUs (AMD EPYC)."]}